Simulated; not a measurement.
{"formula": "MgTaFe4", "space_group": "F-43m", "property": "Bader charges", "method": {"name": "r²SCAN, with Bader's analysis of the density", "program": "our DFT code", "known_error": "In our tests on over 100 crystals, our DFT code's and VASP's mean charges of an element differed by 0.01 e in the median, and by about 0.3 e at most, in perchlorates, where our DFT code's match a calculation with all the electrons."}, "notes": ["A Bader charge is not an oxidation state: in a salt it's usually smaller, and in an alloy it also counts how the atoms share the space.", "Our own script averages the atoms' charges, and gives any maximum of the density on a bond between two like atoms of a non-metal or metalloid to those atoms.", "Electrons between the atoms, as in an electride, count as an atom's unless the density has a maximum there.", "The values leave out spin–orbit coupling.", "The remaining notes are on the crystal's structure and ground state.", "r²SCAN puts the magnetic metals Cr, Fe and Co too low in energy beside many of their compounds, so one that has been made can seem unstable, most of all where that element is among its competing phases.", "The magnetic orders were compared without spin–orbit coupling, which is strong on Ta, and can change which is lowest.", "r²SCAN can give a metal moments that are too large, or that the real one lacks, and can choose the wrong order."], "structure": {"cell": {"a": 6.836}, "sites": [["Mg", "4a", 0, 0, 0], ["Ta", "4c", 0.25, 0.25, 0.25], ["Fe", "16e", 0.6257, 0.6257, 0.6257]], "relaxed_in": "r²SCAN", "starting_structure": "a calculated one from the Alexandria database"}, "values": {"mean_charges_e": {"Mg": 1.58, "Ta": 0.67, "Fe": -0.56}, "mean_basin_volumes_Å3": {"Mg": 5.2, "Ta": 17.4, "Fe": 14.3}}, "ground_state": {"method": "r²SCAN", "program": "our DFT code", "energy_above_hull_meV_per_atom": 68, "magnetic_order": "ferrimagnetic"}, "run_times": {"this_property": ["Our DFT code, r²SCAN single point with Bader charges (6 atoms, 10×10×10 k-mesh, spin-polarised): 52 s on 4 vCPUs (Intel Xeon)."]}}